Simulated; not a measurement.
{"formula": "BaAl2Te4", "space_group": "I422", "property": "band gap under pressure", "method": {"name": "r²SCAN+rVV10, from cells of slightly less and more volume with the shape and atoms relaxed, at 0 K", "program": "dft", "known_error": "In our tests of r²SCAN on nine mostly stiff crystals without moments, the gap's dE/d ln V was on average 1.0 eV from the measured one and its dE/dP 7 meV per GPa, though a soft crystal's error per GPa can be many times that."}, "notes": ["The slopes leave out spin–orbit coupling, which can change them.", "The remaining notes are on the crystal's structure and ground state.", "The crystal lies 9 meV per atom above another structure of this formula, a measured one (COD 1536649) in space group P4/nbm.", "The gap in r²SCAN+rVV10 is typically 20 to 30% too narrow, by our tests.", "With spin–orbit coupling a gap in r²SCAN+rVV10 is usually too narrow, so it needn't be nearer the real one than the gap without."], "caution": "Some of these results are doubtful; see the notes after them.", "structure": {"cell": {"a": 8.564, "c": 6.699}, "sites": [["Ba", "2a", 0, 0, 0], ["Al", "4c", 0, 0.5, 0], ["Te", "8j", 0.1676, 0.6676, 0.25]], "relaxed_in": "r²SCAN+rVV10", "starting_structure": "a calculated one from the Materials Project"}, "values": {"gap_slope_with_pressure_meV_per_GPa": -66.6, "gap_slope_with_log_volume_eV": 1.76, "least_direct_gap_slope_with_log_volume_eV": 0.01, "hydrostatic_bulk_modulus_GPa": 26.4}, "ground_state": {"method": "r²SCAN+rVV10", "program": "dft", "energy_above_hull_meV_per_atom": 9, "band_gap_eV": 1.92, "band_gap_with_spin_orbit_eV": 1.69, "magnetic_order": "none"}, "notes_on_the_results": {"notes": ["With 2% less and more volume (steps of 0.02 in ln V), and the shape and atoms relaxed, the pressure changes by +0.55 and −0.50 GPa, which is a bulk modulus of 26.4 GPa. Each 1% of volume changes a by 0.40% and c by 0.19%.", "The r²SCAN+rVV10 gap changes by −35 meV when squeezed and by +35 meV when stretched, so dE/d ln V is 1.76 eV and dE/dP is −66.6 meV per GPa.", "The least direct gap changes by 0 meV when squeezed and by +1 meV when stretched, so its dE/d ln V is 0.01 eV and its dE/dP is −0.3 meV per GPa.", "A slope of under 1 eV in the volume is within the method's error, so even its sign is unsure."]}, "run_times": {"this_property": ["r²SCAN+rVV10 relaxation in a fixed cell, 5 runs (7 atoms, 192 k-points): from 5 s (1 step) to 10 s (3 steps) on 16 vCPUs (AMD EPYC), summing to 37 s.", "r²SCAN+rVV10 single point with band energies, 3 runs (7 atoms, 45 k-points, bands at 25 k-points): 7 s each on 4 vCPUs (AMD EPYC), summing to 21 s.", "Together these used 11 vCPU-minutes."]}}